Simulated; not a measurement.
{"formula": "CeTe3", "space_group": "Cmcm", "property": "the elastic constants, and the bulk, shear and Young's moduli, in HSE06+D3", "method": {"name": "small strains in HSE06, starting from the crystal as relaxed in HSE06+D3", "program": "dft", "run_in": "HSE06+D3", "as_run": ["There are no elastic constants in HSE06+D3. A strained cell's energy doesn't fit a stress that is linear in the strain, as happens near an instability. That was in r²SCAN+rVV10 at HSE06+D3's lattice, where the cells are first relaxed, so none was run in HSE06+D3."], "in_general": "The crystal is relaxed in HSE06, with D3 dispersion if its ground state is in HSE06+D3 or has layers, chains or molecules, and strained slightly along each independent direction, in its magnetic order. Each cell's atoms are relaxed on a coarse k-mesh, and r²SCAN's change of stress on a fine one corrects for that, except in magnetic, correlated or nearly gapless insulators. The moduli are Hill's means at 0 K. The DFT code relaxes the crystal and each strained cell's atoms, and gives the stresses. Our own scripts combine them and fit the constants."}, "structure": {"cell": {"a": 4.289, "b": 25.428, "c": 4.291}, "sites": [["Ce", "4c", 0, 0.1673, 0.25], ["Te", "4c", 0, 0.2959, 0.25], ["Te", "4c", 0, 0.5676, 0.25], ["Te", "4c", 0, 0.9329, 0.25]], "relaxed_in": "HSE06+D3", "starting_structure": "a calculated one from the Materials Project"}, "values": {"bulk_modulus_in_HSE06+D3_in_GPa": null, "shear_modulus_in_HSE06+D3_in_GPa": null, "Young's_modulus_in_HSE06+D3_in_GPa": null}, "notes_on_the_results": {"notes": ["There are no elastic constants in HSE06+D3. A strained cell's energy doesn't fit a stress that is linear in the strain, as happens near an instability. That was in r²SCAN+rVV10 at HSE06+D3's lattice, where the cells are first relaxed, so none was run in HSE06+D3."]}, "run_times": {"this_calculation": ["r²SCAN+rVV10 relaxation in a fixed cell for the elastic constants, 7 runs (8 atoms, 14×14×14 k-mesh, spin-polarised): from 19 min to 65 min (both of those: 5 steps) on 16 vCPUs, summing to 4.4 h.", "r²SCAN+rVV10 relaxation in a fixed cell for the elastic constants, with its SCF unconverged, 3 runs (8 atoms, 14×14×14 k-mesh, spin-polarised): 14 to 27 min each on 16 vCPUs, summing to 67 min.", "Together these used 87 vCPU-hours."]}}